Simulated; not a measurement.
{"formula": "Ba2NiFe10Sn2O22", "space_group": "P-3m1", "property": "lattice thermal conductivity", "of": {"temperature_K": 300}, "method": {"name": "the phonons' Boltzmann equation with three-phonon, four-phonon and isotope scattering but none by spins, and wave-like tunnelling between branches, on forces from r²SCAN+U", "program": "The DFT code, phono3py 4.13 and FourPhonon 1.3, with our own scripts for the force constants", "known_error": "In our test of r²SCAN near 300 K on 44 crystals that are bonded in three dimensions, it lay typically 13% above single crystals' measured values and 50% above polycrystals', and one in ten was off by a factor of 2. None of those was a metal or a magnet, or held hydrogen."}, "notes": ["The crystal is taken as perfectly ordered, and any mixing of its elements on one kind of site, as in a solid solution, would usually lower the conductivity, and greatly if their masses differ widely.", "The conductivity is a mean over directions, for the perfect lattice as it is at 0 K, whether or not that survives to this temperature.", "The force constants were fitted to the forces in 40 randomly displaced supercells, with Born charges found by perturbation theory with PBEsol+U, on the crystal as relaxed in that, with a U of 3.5 eV on Fe and 6.2 eV on Ni.", "The forces are those of the ferrimagnetic state that was calculated, at 0 K. Heat that the spins carry is left out, and so is their scattering of phonons. That scattering would lower the lattice's part, above all where the spins are disordered. In our test at 300 K, MnF₂, MnO and MnTe, and NiO and Fe₂O₃ with a U, came out at 0.7 to 1.4 times their measured conductivities, but Cr₂O₃ at 3.4 times.", "The strongest bonds set the cubic forces' share, which says little of a loosely held atom.", "The carriers' medians are weighted by the heat that each mode carries, and that of the free path needn't be the product of the other two. These medians follow whichever modes still carry the heat, so more scattering can raise them.", "Branches are counted from the lowest at each wavevector.", "The phonons' mesh has 147 wavevectors, and a listed mode's share of the heat is that of all its equivalent wavevectors together. The modes nearest Γ also stand for the longer waves that the mesh misses, so their shares, and those of the lowest frequencies, depend on the mesh.", "Tunnelling between branches is in the conductivity, and is left out of the shares of the heat and of the medians.", "An element's sites are numbered in the order in which the structure lists them.", "The heat capacity and the diffusivity too are the vibrations' alone.", "Wavevectors q are in the reciprocal axes of the conventional cell.", "The values leave out spin–orbit coupling.", "The remaining notes are on the crystal's structure and ground state.", "In our tests on oxides, the gap in r²SCAN with a U missed measured ones by 0.5 eV on average, and was about as often too wide as too narrow.", "r²SCAN+U can choose the wrong magnetic order, or give one to a crystal that really has none."], "caution": "The crystal's structure or ground state is in some doubt; see the notes after the results.", "structure": {"cell": {"a": 5.937, "c": 14.319}, "sites": [["Ba", "2d", "1/3", "2/3", 0.425], ["Ni", "1a", 0, 0, 0], ["Fe", "2c", 0, 0, 0.3751], ["Fe", "2d", "1/3", "2/3", 0.9534], ["Fe", "6i", 0.169, 0.831, 0.1704], ["Sn", "2d", "1/3", "2/3", 0.6802], ["O", "2c", 0, 0, 0.2408], ["O", "2d", "1/3", "2/3", 0.0879], ["O", "6i", 0.1584, 0.8416, 0.913], ["O", "6i", 0.1748, 0.8252, 0.5915], ["O", "6i", 0.4944, 0.5056, 0.2438]], "relaxed_in": "r²SCAN+U (U = 2.4 eV on Ni and 2.5 eV on Fe)", "starting_structure": "a calculated one from the Open Quantum Materials Database"}, "values": {"conductivity_W_per_m_K": 4.3, "conductivity_by_axis_W_per_m_K": {"a": 5.0, "b": 5.0, "c": 3.0}, "isotopically_pure_conductivity_W_per_m_K": 4.4, "conductivity_in_100_nm_grains_W_per_m_K": 3.0, "conductivity_by_axis_within_one_100_nm_grain_W_per_m_K": {"a": 3.6, "b": 3.6, "c": 1.9}, "frequency_below_which_heat_is_carried_in_100_nm_grains_cm-1": {"50%": 72, "90%": 264}, "percent_of_heat_by_the_lowest_three_branches_in_100_nm_grains": 45, "lattice_thermal_diffusivity_mm2_per_s": 1.6, "isochoric_heat_capacity_MJ_per_m3_K": 2.73, "heat_carriers": {"median_free_path_nm": 49, "median_speed_km_per_s": 2.9, "median_lifetime_ps": 13, "percent_of_heat_capacity_that_carries_half_the_heat": 0.42}, "frequency_below_which_heat_is_carried_cm-1": {"50%": 59, "90%": 215}, "percent_of_heat_by_frequency_cm-1": {"0 to 50": 43, "50 to 100": 29, "100 to 150": 13, "150 to 200": 3, "200 to 250": 4, "250 to 300": 2, "300 to 350": 3, "over 350": 2}, "percent_of_heat_by_branch": {"1": 24, "2": 22, "3": 15, "4": 5, "5": 4, "6": 1, "7 to 111": 29}, "modes_that_carry_the_most_heat": [{"branch": 1, "at": "q = (1/7, 0, 0)", "equivalent_wavevectors": 6, "frequency_cm-1": 28, "speed_km_per_s": 3.2, "lifetime_ps": 44, "percent_of_heat": 8.8}, {"branch": 3, "at": "q = (1/7, 0, 0)", "equivalent_wavevectors": 6, "frequency_cm-1": 62, "speed_km_per_s": 5.5, "lifetime_ps": 13, "percent_of_heat": 7.8}, {"branch": 2, "at": "q = (1/7, 0, 0)", "equivalent_wavevectors": 6, "frequency_cm-1": 35, "speed_km_per_s": 3.5, "lifetime_ps": 31, "percent_of_heat": 7.6}, {"branch": 2, "at": "q = (1/7, 0, 1/3)", "equivalent_wavevectors": 6, "frequency_cm-1": 43, "speed_km_per_s": 3.4, "lifetime_ps": 33, "percent_of_heat": 6.3}, {"branch": 3, "at": "q = (0, 0, 1/3)", "equivalent_wavevectors": 2, "frequency_cm-1": 45, "speed_km_per_s": 5.3, "lifetime_ps": 25, "percent_of_heat": 4.3}, {"branch": 1, "at": "q = (1/7, 0, 1/3)", "equivalent_wavevectors": 6, "frequency_cm-1": 41, "speed_km_per_s": 3.2, "lifetime_ps": 24, "percent_of_heat": 3.9}, {"branch": 1, "at": "q = (0, 1/7, 1/3)", "equivalent_wavevectors": 6, "frequency_cm-1": 40, "speed_km_per_s": 3.1, "lifetime_ps": 21, "percent_of_heat": 3.3}, {"branch": 2, "at": "q = (0, 1/7, 1/3)", "equivalent_wavevectors": 6, "frequency_cm-1": 40, "speed_km_per_s": 3.1, "lifetime_ps": 18, "percent_of_heat": 2.7}], "heat_capacity_weighted_anharmonic_linewidth_percent_of_frequency": 1.8, "cubic_forces_at_classical_thermal_displacements_percent_of_harmonic": 16, "four_phonon_percent_of_heat_carrying_phonons_scattering": 9, "tunnelling_percent_of_conductivity": 13}, "ground_state": {"method": "r²SCAN+U", "program": "dft", "energy_above_hull_meV_per_atom": 0, "magnetic_order": "ferrimagnetic", "kind_of_order_is_decided_in_this_method": false}, "notes_on_the_results": {"notes": ["The conductivity would be 10% higher without four-phonon scattering, and unchanged in the relaxation-time approximation.", "Our own correction for the longest sound waves, which phono3py's mesh samples poorly, gives 18% of the conductivity.", "The grains' walls are taken to scatter every phonon. The conductivity in grains includes 0.55 W/(m K) of tunnelling, which was calculated again with the walls' scattering added to the modes' widths. The values by axis within one grain include tunnelling.", "Tunnelling isn't calculated again for the mean values without four-phonon scattering and with one isotope of each element, but is held at 0.55 W/(m K).", "By the fitted force constants, the lowest optical mode at Γ is 61 cm⁻¹, moving the atoms mostly perpendicular to c, with 34% of its kinetic energy on Fe (22% on Fe3 and 10% on Fe1), 25% on Sn, 21% on O and 19% on Ba; and the lowest mode of the waves that double the cell, at A, is 31 cm⁻¹, moving the atoms mostly perpendicular to c, with 46% of its kinetic energy on Fe (30% on Fe3 and 11% on Fe2), 27% on O and 16% on Sn. Under 40 cm⁻¹ the fit can be off by tens of cm⁻¹, and can hide a weak instability. A mode can be low because its atoms are heavy, so these shares needn't show which atom is held most loosely.", "A separate calculation of its harmonic spectrum, by frozen waves, found no imaginary mode at its own wavevectors.", "The remaining notes are on the crystal's structure and ground state.", "The magnetic order is undecided, since the lowest states are too close to rank with confidence."]}, "run_times": {"this_property": ["Drawing of randomly displaced supercells: 3 s on 4 vCPUs (Intel Xeon).", "r²SCAN+U single point, 44 runs (spin-polarised): from 88 s (111 atoms, 6 k-points) to 8.1 min (185 atoms, 8 k-points) on 16 vCPUs (Intel Xeon), summing to 2.4 h.", "PBEsol+U single point (37 atoms, 36 k-points, spin-polarised): 50 s on 4 vCPUs (Intel Xeon).", "PBEsol+U single point (37 atoms, 144 k-points, spin-polarised): 52 s on 16 vCPUs (Intel Xeon).", "PBEsol+U relaxation (37 atoms, 36 k-points, spin-polarised, 5 steps): 29 s on 16 vCPUs (Intel Xeon).", "PBEsol+U single point with band energies, 2 runs (37 atoms, 144 k-points, spin-polarised): 34 s (bands at 8 k-points) and 65 s (bands at 34 k-points) on 16 vCPUs (Intel Xeon).", "PBEsol+U DFPT permittivity and Born charges with their ground state (37 atoms, 81 k-points, further k-points of its own for the field's response, spin-polarised): 7.1 min on 16 vCPUs (Intel Xeon).", "phono3py and FourPhonon, phonon Boltzmann transport with three-phonon scattering and randomly sampled four-phonon processes, after a fit of force constants to given forces (37 atoms, 147 three-phonon q-points): 6.4 min on 16 vCPUs (AMD EPYC).", "Together these used 43 vCPU-hours."]}}